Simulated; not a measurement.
{"formula": "BaMoN3", "space_group": "C2/m", "property": "elastic stiffness", "method": {"name": "r²SCAN, from the stresses under strains of about 1% with the atoms relaxed, at 0 K", "program": "dft", "known_error": "In our tests of r²SCAN on semiconductors and insulators without moments, the bulk modulus was typically 6% from the measured one (167 crystals), and the shear modulus 4%, mostly too high (57)."}, "notes": ["The constants are the independent ones, in Voigt's notation, with x along a and y in the plane of a and b.", "The first three moduli are a polycrystal's, as Hill's means of Reuss's and Voigt's bounds, and they give the sound speeds and the Debye temperature. The hydrostatic bulk modulus is a single crystal's, in the limit of zero pressure. The minimum conductivity is Cahill's estimate of what vibrations alone would carry in the same solid fully disordered, at high temperature, and isn't the crystal's.", "An elastically stable crystal can still have unstable vibrations."], "structure": {"cell": {"a": 13.652, "b": 3.895, "c": 6.54, "beta": 105.31}, "sites": [["Ba", "4i", 0.1051, 0, 0.3149], ["Mo", "4i", 0.3388, 0, 0.1214], ["N", "4i", 0.1886, 0, 0.9846], ["N", "4i", 0.3534, 0, 0.3976], ["N", "4i", 0.4705, 0, 0.0646]], "relaxed_in": "r²SCAN", "starting_structure": "a calculated one from the Alexandria database"}, "values": {"bulk_modulus_GPa": 109, "shear_modulus_GPa": 33.4, "young_modulus_GPa": 90.8, "poisson_ratio": 0.36, "elastically_stable": true, "elastic_constants_GPa": {"C11": 136, "C12": 91.1, "C13": 85.4, "C22": 167, "C23": 98.3, "C33": 137, "C44": 49.6, "C55": 43.2, "C66": 38.3, "C15": -14.0, "C25": 3.9, "C35": -1.3, "C46": 24.9}, "density_g_per_cm3": 5.45, "hydrostatic_bulk_modulus_GPa": 107, "bulk_modulus_bounds_GPa": [107, 110], "shear_modulus_bounds_GPa": [29.4, 37.3], "universal_anisotropy_index": 1.4, "bulk_over_shear_modulus": 3.26, "young_moduli_along_x_y_z_GPa": [68.9, 83.5, 67.7], "linear_compressibilities_along_x_y_z_per_TPa": [4.19, 1.58, 3.56], "longitudinal_sound_speed_km_per_s": 5.3, "transverse_sound_speed_km_per_s": 2.47, "mean_sound_speed_km_per_s": 2.79, "debye_temperature_K": 324, "minimum_lattice_thermal_conductivity_W_per_m_K": 0.87}, "ground_state": {"method": "r²SCAN", "program": "dft", "energy_above_hull_meV_per_atom": 68, "magnetic_order": "none"}, "notes_on_the_results": {"notes": ["The remaining notes are on the crystal's structure and ground state.", "At its size, the gap in r²SCAN is typically 20 to 40% too narrow, by our tests, and can be under half the real one."]}, "run_times": {"this_property": ["r²SCAN relaxation in a fixed cell for the elastic constants, 9 runs (10 atoms, 360 k-points): from 12 s (3 steps) to 45 s (7 steps) on 16 vCPUs, summing to 3.9 min."]}}